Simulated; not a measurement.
{"formula": "La2AgAu3Si4", "space_group": "P-4m2", "property": "Mössbauer parameters", "of": {"nucleus": "197Au"}, "method": {"name": "r²SCAN", "program": "dft", "known_error": "Those of linear gold(I) were 11 to 38% too small, and those of square-planar gold(III) up to 1.9 mm/s off, most of all where the measured one is near zero."}, "notes": ["Spin–orbit coupling is left out, which can move the gradients at and beside Au. In our tests it moved some heavy elements' by next to nothing, and Bi's in Bi₂Se₃ by over half.", "The line was fitted to shifts from −1.47 to +2.45 mm/s, so one outside that range may be further off."], "values": {"sites": {"Au1": {"isomer_shift_mm_per_s": null, "quadrupole_splitting_mm_per_s": -1.32, "Vzz_1e21_V_per_m2": -12.4, "asymmetry": 0, "Vzz_axis": "along c"}, "Au2": {"isomer_shift_mm_per_s": null, "quadrupole_splitting_mm_per_s": -0.45, "Vzz_1e21_V_per_m2": -4.27, "asymmetry": 0.03, "Vzz_axis": "along c (towards a neighbouring Si)"}}}, "structure": {"cell": {"a": 4.399, "c": 10.225}, "sites": [["La", "2g", 0, 0.5, 0.2537], ["Ag", "1a", 0, 0, 0], ["Au", "1b", 0.5, 0.5, 0], ["Au", "2g", 0, 0.5, 0.6215], ["Si", "1c", 0.5, 0.5, 0.5], ["Si", "1d", 0, 0, 0.5], ["Si", "2g", 0, 0.5, 0.8647]], "relaxed_in": "r²SCAN", "starting_structure": "a calculated one from the Alexandria database"}, "ground_state": {"method": "r²SCAN", "program": "dft", "energy_above_hull_meV_per_atom": 38, "magnetic_order": "none"}, "notes_on_the_results": {"notes": ["The parameters are for atoms at rest. Velocities are for the γ ray of 77.3 keV. The splitting has the sign of eQVzz, for the ground level's tabulated quadrupole moment Q of +547 mb (Stone, IAEA, INDC(NDS)-0833, 2021). A site's number counts its element's sites in the structure's order.", "At Au1 the isomer shift comes out as +2.61 mm/s.", "At Au2 the isomer shift comes out as +4.24 mm/s.", "By Löwdin's projections in the DFT code, Au1's d orbitals hold 9.56 electrons, and dxy + dx²−y² − (dxz + dyz)/2 − dz² is +0.03, with z along the axis of Vzz; Au2's d orbitals hold 9.46 electrons, and dxy + dx²−y² − (dxz + dyz)/2 − dz² is 0.00, with z along the axis of Vzz. These counts move charge from anions to cations, so they compare only between sites with like neighbours, and to about 0.03 electron. A positive imbalance makes Vzz more positive, but uneven p orbitals, which aren't counted, often outweigh it.", "The isomer shift is against a source in Pt, from the density at the nucleus by a straight line that is fitted to the measured shifts of 12 sites. It misses those by nearly a fifth of their range, so the shift isn't given as a value."]}, "run_times": {"this_property": ["r²SCAN single point with electric field gradients (10 atoms, 1,960 k-points): 2.6 min on 4 vCPUs (Intel Xeon).", "r²SCAN single point with electric field gradients on a coarser k-mesh as a check (10 atoms, 968 k-points): 42 s on 4 vCPUs (Intel Xeon).", "r²SCAN single point (10 atoms, 432 k-points): 28 s on 4 vCPUs (AMD EPYC).", "Together these used 15 vCPU-minutes."]}}